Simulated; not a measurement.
{"formula": "SrRhO3", "space_group": "Cmcm", "property": "relaxed structure and formation energy", "method": {"name": "r²SCAN", "program": "dft", "known_error": "On oxides and halides in our tests, it missed measured formation enthalpies by 0.07 eV per atom and volumes by 1% on average. Its competing phases and elements may have used any of our builds. Put on one zero, their energies agreed within 0.13 meV per atom in nine of ten, but about one magnetic run in fifty ended in another state."}, "notes": ["A learned potential took the relaxation's first steps, and DFT finished it. No distortion of lower symmetry was looked for, except any that an order of spins or orbitals brings, so the crystal may be unstable against one.", "The hull is built from a list of measured and predicted phases of these elements, in the same method. Most of those were relaxed by a learned potential and then loosely by DFT, which in a few left the potential's cell as it was.", "In our tests the cohesive energies of 22 transition metals missed by 0.4 eV per atom on average, and a compound carries its elements' errors in proportion.", "The states at the Fermi level are averaged over about 0.1 eV.", "A label such as O1 counts that element's sites, in the structure's order.", "The formation energy is relative to fcc Sr (ferromagnetic in r²SCAN, unlike the real metal; the moments lower that metal by about 8 meV per Sr atom), fcc Rh and O₂ molecules.", "Without a U, r²SCAN can turn an insulating oxide or halide with moments into a metal.", "The calculation leaves out spin–orbit coupling, which is strong on Rh, and can change or remove the moments, and with them the order and any gap.", "r²SCAN can give a metal moments that are too large, or that the real one lacks, and can choose the wrong order."], "caution": "Some of these results are doubtful; see the notes after them.", "values": {"formation_energy_eV_per_atom": -1.853, "energy_above_hull_meV_per_atom": 0, "cohesive_energy_eV_per_atom": 5.0, "band_gap_eV": 0.0, "states_at_fermi_level_per_eV_per_atom": 0.27, "unenhanced_sommerfeld_coefficient_mJ_per_K2_per_mol_of_atoms": 0.65, "density_g_per_cm3": 6.55, "volume_Å3_per_atom": 12.09, "magnetic_order": "ferromagnetic", "kind_of_order_is_decided_in_this_method": false, "net_moment_μB_per_formula_unit": 1.0, "dimensions_of_bonding": 3, "is_polar": false, "nearest_neighbours_Å": {"Rh–O": 1.98, "Sr–O": 2.48}, "neighbours": {"Sr": "8 O (2 at 2.48, 4 at 2.56 and 2 at 2.57 Å) [1 more O at 3.18 Å]", "Rh": "6 O (2 at 1.98 and 4 at 2.04 Å) [RhO₆ octahedron, angles 78 to 102°]", "O1": "2 Rh at 1.98 Å (142° apart) and 2 Sr at 2.48 Å", "O2": "2 Rh at 2.04 Å (102° apart) and 3 Sr (2 at 2.56 and 1 at 2.57 Å)"}, "shortest_distances_of_other_pairs_Å": {"Sr–Rh": 3.15, "Sr–Sr": 3.18, "Rh–Rh": 3.18}, "lowest_mixture_of_other_formulas": [{"formula": "Sr2Rh3O8", "space_group": "C2/m", "share_of_atoms": 0.65, "formation_energy_eV_per_atom": -1.652, "structure_is_from": "Alexandria"}, {"formula": "Sr2RhO4", "space_group": "I4_1/acd", "share_of_atoms": 0.35, "formation_energy_eV_per_atom": -2.217, "structure_is_from": "the Materials Project"}], "energy_above_that_mixture_meV_per_atom": -3}, "structure": {"cell": {"a": 3.176, "b": 10.181, "c": 7.479}, "sites": [["Sr", "4c", 0, 0.2495, 0.25], ["Rh", "4a", 0, 0, 0], ["O", "4c", 0, 0.9368, 0.25], ["O", "8f", 0, 0.3788, 0.5457]], "relaxed_in": "r²SCAN", "before_relaxation": {"source": "a calculated one from the Alexandria database", "space_group": "Cmcm", "cell": {"a": 3.23, "b": 10.294, "c": 7.563}, "sites": [["Sr", "4c", 0, 0.25, 0.25], ["Rh", "4a", 0, 0, 0], ["O", "4c", 0, 0.9344, 0.25], ["O", "8f", 0, 0.3786, 0.5464]]}}, "notes_on_the_results": {"notes": ["Through its 8 O, Sr shares faces with 2 Sr, edges with 4 Sr and 6 Rh, and corners with 4 Rh. Through its 6 O, Rh shares edges with 6 Sr and 2 Rh, and corners with 4 Sr and 2 Rh (Rh–O–Rh 142°).", "Another structure of this formula, one from the Materials Project in space group Pnma, lies 19 meV per atom above the crystal.", "The relaxed crystal is itself among the listed phases, one built by analogy with a form of CaRhO₃.", "The magnetic order is undecided, since the lowest states are too close to rank with confidence.", "It has no gap, as the valence and conduction bands overlap, by at least 0.50 eV."]}, "run_times": {"relaxation_and_ground_state": ["The learned potential PET-MAD, first guess at the structure, which DFT may not use (10 atoms): 13 s on 4 vCPUs (AMD EPYC).", "r²SCAN single point, 10 runs: from 7 s (10 atoms, 162 k-points, light settings) to 31 s (20 atoms, 81 k-points, spin-polarised, light settings) on 4 vCPUs (AMD EPYC), summing to 2.6 min.", "r²SCAN single point, 8 runs (spin-polarised): from 8 s (20 atoms, 96 k-points, light settings) to 25 s (20 atoms, 384 k-points) on 16 vCPUs (AMD EPYC), summing to 2.1 min.", "r²SCAN relaxation, 2 runs (spin-polarised): 13 s (10 atoms, 324 k-points, 5 steps) and 24 s (20 atoms, 160 k-points, 4 steps) on 16 vCPUs (AMD EPYC).", "r²SCAN single point with band energies, 5 runs (10 atoms, 768 k-points, spin-polarised): from 14 s (bands at 32 k-points) to 38 s (bands at 1,043 k-points) on 16 vCPUs (AMD EPYC), summing to 1.9 min.", "Together these used 84 vCPU-minutes."]}}